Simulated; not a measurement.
{"material": "amorphous Al₀.₅B₀.₅O₀.₃₃N₀.₇₈ on Si", "family": "amorphous insulators on silicon, germanium and other cubic channels", "design": {"channel": "Si", "host": "Al", "guest": "B", "share": 0.5, "nitrogen": 0.7}, "what": "band alignment of amorphous Al₀.₅B₀.₅O₀.₃₃N₀.₇₈ and Si(001), as the mean of 10 stacks", "method": "A stack is periodic, with two abrupt interfaces on Si(001), and has no native oxide, interlayer, hydrogen or fixed charge. The insulator has just enough extra anions to take the electrons of the faces' cut bonds. The insulator was melted and quenched between the faces by the learned potential PET-MAD, with every mass set to 25 u, under restraints that keep the channel whole, its back bonds free of anions, the anions apart and the film unpolarised. Then r²SCAN relaxed it for up to about eight steps at one k-point, with the channel's inner planes held, and lined up the two sides by the potentials at their atoms. The insulator's edges are medians over 6 cells of the glass alone, which PET-MAD quenched and r²SCAN relaxed. They are from PBE0 with 1/ε∞ of exact exchange, in one snapshot of PET-MAD's zero-point and 300 K vibrations. The channel's edges are HSE06's at r²SCAN's lattice, with the valence edge raised as spin–orbit coupling raises r²SCAN's. The code is our DFT code, but for the channel's lattice and spin–orbit shift and the glass's ε∞, which are VASP's. The optical permittivity is from r²SCAN in VASP.", "check_against_measurements": {"summary": "This method failed its check, against internal photoemission from one group on 12 channels and photoemission from seven groups on silicon. Between channels, a change in the insulator's conduction edge over the channel's valence edge was 0.68 eV off (root mean square), where 0.5 was allowed and predicting no change gives 0.70. A change of insulator was 0.69 eV off for electrons, against 0.64, and 0.87 for holes, against 0.92. Without silica, both were about twice as far off as predicting no change. Against internal photoemission, the conduction edges of insulators other than silica lay 0.5 eV too low on silicon, on average, and 0.5 eV too high on germanium. Barriers for holes were 0.7 eV too high on average, and Al₂O₃'s and HfO₂'s on silicon 0.9 to 2.3 eV too high. Nine of the alloy channels weren't compared, SiGe among them. The channel's gap, which the barrier for electrons subtracts, is unchecked, as are the density, the permittivity and the bonds.", "properties": {}}, "caveats": ["The potential feels no long-range field, and it sets where the ions near the interface end up, and so the interface's dipole. Melting eight pairs again in r²SCAN moved their mean barriers by up to 0.7 eV, and the standard errors leave that out.", "A stack has a gap if r²SCAN gives it over 0.3 eV at its one k-point. The others are averaged in, and the mean is unsound if they are the majority.", "By our own rule, a cell is partly crystallised if its cations' strongest Bragg peak is over half a perfect crystal's. Glassy ones have 0.15 to 0.4 of it, and some lie between.", "The hybrid's gaps of these glasses can miss those of real films by about 2 eV either way. Silica's is 9.9 eV against a measured 8.9 (Afanas'ev and Stesmans, 2000)."], "against_photoemission": "This very pair wasn't compared. In the check's AlN on Si, the insulator's conduction edge over the channel's valence edge is 1.70 eV below one group's measured value, and the barrier for holes is 0.53 eV below what follows from that group's gap of the insulator. Nitrogen moves the valence edge, and this design may miss by another amount.", "percent_of_stacks_with_a_gap": 60.0, "channel_gap_ev": 1.117, "values": {"electron_barrier_ev": 2.005, "hole_barrier_ev": 2.148, "insulator_gap_ev": 5.27, "density_g_cm3": 2.506, "optical_permittivity": 3.417}, "standard_errors_of_sampling": {"electron_barrier_ev": 0.232, "hole_barrier_ev": 0.24, "insulator_gap_ev": 0.121, "density_g_cm3": 0.064, "optical_permittivity": 0.088}, "standard_deviation_between_stacks_ev": 0.713, "with_the_glass_edges_from": {"r2scan": {"electron_barrier_ev": 1.492, "hole_barrier_ev": 0.973}, "hse06": {"electron_barrier_ev": 1.714, "hole_barrier_ev": 1.626}, "dielectric_dependent_pbe0_at_rest": {"electron_barrier_ev": 2.171, "hole_barrier_ev": 2.239}}, "partly_crystallised_but_counted_with_the_rest": {"stacks": "0 of 10", "cells_of_the_glass": "0 of 6"}, "definitions": "The barrier for holes is the channel's valence edge less the insulator's, and that for electrons is the insulator's conduction edge less the channel's. By our own rule, the glass's valence edge passes over one filled level for every 20 anions, which in oxides usually puts it 0.2 to 0.7 eV under the highest, and with nitrogen can put it further. Its conduction edge passes over up to as many empty levels that are spread over fewer than ten atoms.", "run_times": ["r²SCAN and HSE06 on the channel's crystal in our DFT code (8 atoms): 26 s on 16 vCPUs (Intel Xeon).", "melt, quench and vibrations of the glass with PET-MAD, 6 runs (139 atoms): 1,760 to 4,435 s each on 4 vCPUs (AMD EPYC, Intel Xeon).", "r²SCAN relaxation of the glass in our DFT code, 6 runs (139 atoms): 171 to 433 s each on 16 vCPUs (AMD EPYC, Intel Xeon).", "levels of the glass in our DFT code, once with HSE06 and twice with dielectric-dependent PBE0, 6 runs (139 atoms): 123 to 656 s each on 16 vCPUs (AMD EPYC, Intel Xeon).", "melt and quench of the insulator on the channel with PET-MAD, 10 runs (264 atoms): 1,373 to 1,702 s each on 16 vCPUs (AMD EPYC, Intel Xeon).", "r²SCAN relaxation of the stack in our DFT code, 10 runs (264 atoms): 94 to 337 s each on 16 vCPUs (AMD EPYC, Intel Xeon)."]}